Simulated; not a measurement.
{"material": "amorphous SiO₂/largely crystalline HfO₂ with an oxide layer of Zr, at 3.6×10¹⁴ cations/cm²", "family": "thinner and thicker dipole layers between amorphous silica and largely crystalline hafnia", "design": {"dopant": "Zr", "codopant": null, "share": 50, "cations": 4}, "added_cations_1e14_per_cm2": {"Zr": 3.63}, "method": "Learned potentials made this structure. NEP89 quenched the two films, and PET-MAD relaxed them, and then, with every mass set to 25 u, melted the middle of the stack at 5000 K, held it at 3200 K for 4.5 ps, cooled it to 1400 K in 9 ps and then to 100 K, and relaxed it. r²SCAN at 500 eV (PAW, Γ point, dipole correction) then relaxed it for up to 12 steps, towards 0.12 eV/Å. Atoms tagged 0 stayed where the potentials put them, and those tagged 2 moved as one body. The undoped stacks' and crystalline oxides' values were calculated beforehand in the DFT code, with the same PAW files. A threshold shift is the vacuum step of a blank, which is the same stack with a layer of HfO₂, less this stack's. The blank's layer has as many cations as this one. What HSE06 adds to the blank is taken from a blank with eight. No cell was tested for whether bonds still join the silica to the hafnia.", "check_against_measurements": "At this dose the method failed its check. With La, Al and Y, mean shifts from the blank were 0.165 V off, where predicting no shift gives 0.166, though the three came out in the measured order. From the stack with no layer, which wasn't the check's zero, they were 0.05 V off. The measured values were interpolated or scaled from other doses, and the other elements and quantities are unchecked at this one. No measured shift was compared for Zr.", "limits": "There is no silicon channel, gate metal or fixed charge, and the layer was put at the interface by hand. The potentials have no explicit long-range electrostatics. PET-MAD's energies favour large dipoles more than r²SCAN's do, so it probably exaggerates differences between layers. The slab's free faces can set its gap. The melt's height is fixed by an assumed volume for each oxide, which the added thickness mostly repeats.", "note": "This is one small glass. Its step scatters from glass to glass by 0.6 to 1.2 V, depending on the layer, so only the mean of many is a prediction. A state's shares are as the DFT code divides it among the atoms, and another division would give other shares.", "zero_of_the_shifts": "The blank only adds HfO₂ to HfO₂, which should shift nothing, yet its vacuum step lies 0.21 ± 0.05 V from that of the stack with no layer, for an unknown cause. So the zero of these shifts is unsure by about that much, and those from the blank were mostly more negative than the measured ones. This layer's mean shift is negative from the blank and positive from the stack with no layer, so the calculation doesn't show which way it moves a threshold.", "threshold_shift_of_all_cells_V": {"mean": -0.005, "standard_error": 0.066, "cells": 126, "mean_from_the_stack_with_no_layer": 0.207}, "r2SCAN": {"vacuum_step_hafnia_less_silica_eV": -2.276, "slab_gap_eV": 4.136, "highest_filled_state_shares": {"O": 0.95, "Si": 0.04, "Hf": 0.0, "Zr": 0.0}, "lowest_empty_state_shares": {"O": 0.41, "Si": 0.01, "Hf": 0.58, "Zr": 0.0}, "threshold_shift_V": 0.391, "largest_force_left_eV_per_angstrom": 0.302, "dopants": {"Zr": {"effective_coordination_number": 4.57, "oxygen_bond_angstrom": 2.033, "share_of_its_oxygens_on_Si": 0.4, "share_of_its_oxygens_on_Hf": 0.53}}, "Si_O_Si_bridges": 41, "oxygens_on_one_Si": 14, "O_O_bonds": 0}, "structure_from_the_learned_potentials": {"cell_angstrom": [10.5, 10.5, 29.0], "elements": "O O Si O Si Si Si O O O O Si O O O O O O O Si O Si O Si O Si Si O O Si O Si O O O O O Si O O Si O Si Si O O Si O O O O Si Si O O O Si O Si O O O O O O O O Si O Si Si O Hf O O Hf O Hf O O Hf O Hf O O O O O Hf Hf O O Hf O O O O Hf O O Hf O O O O O O O Hf Hf O O O O Hf O Hf O Hf Hf O O Hf Hf Hf O O Hf O O Hf O Hf O O O O Hf O Hf O O O O O O O O O Zr Zr Zr O Zr O O", "tags": "011100011011011010010101011011011011110001000101111110110001100010011101221111111222212112211211212112111122122121222221122211212222211122112121111111111111", "positions_angstrom": [[1.367, 3.552, 9.434], [10.435, 6.255, 13.737], [6.951, 4.78, 9.879], [4.218, 1.337, 12.576], [2.68, 0.043, 7.639], [1.785, 3.06, 7.938], [7.221, 2.867, 6.323], [8.516, 6.958, 19.72], [8.847, 9.079, 11.391], [1.906, 1.447, 7.871], [6.333, 10.114, 11.744], [3.535, 7.531, 12.534], [5.672, 4.278, 9.026], [1.589, 10.47, 14.926], [0.588, 4.763, 11.607], [3.459, 10.0, 8.985], [9.883, 0.878, 13.676], [0.466, 3.497, 7.013], [2.461, 7.602, 8.965], [3.265, 3.217, 19.449], [6.526, 1.433, 5.922], [0.738, 6.183, 12.342], [8.234, 2.994, 7.675], [7.728, 10.118, 10.883], [9.153, 5.465, 6.945], [5.715, 5.392, 12.617], [6.424, 1.254, 15.527], [6.089, 9.77, 7.156], [8.455, 1.062, 10.918], [5.749, 0.827, 12.664], [8.081, 5.749, 9.264], [10.449, 8.851, 11.213], [0.579, 2.23, 11.766], [5.876, 3.805, 6.536], [3.04, 2.792, 14.33], [0.137, 7.259, 11.306], [6.244, 5.522, 11.114], [1.362, 3.469, 11.053], [10.291, 7.312, 8.258], [7.688, 7.738, 7.734], [4.943, 3.433, 7.847], [9.99, 8.975, 14.633], [8.811, 6.591, 8.066], [9.366, 3.856, 6.793], [3.839, 0.305, 6.492], [3.729, 8.329, 11.129], [5.399, 0.698, 6.888], [2.873, 3.357, 11.593], [8.785, 3.054, 12.7], [4.843, 4.078, 12.985], [2.33, 6.459, 12.484], [10.167, 2.362, 13.118], [7.901, 2.46, 11.499], [5.242, 8.067, 8.946], [7.817, 3.516, 10.331], [8.713, 1.976, 18.849], [3.756, 8.474, 9.517], [8.5, 3.417, 5.404], [6.584, 8.789, 8.323], [6.13, 0.408, 14.177], [0.243, 3.186, 14.356], [1.533, 9.385, 7.343], [3.312, 3.668, 7.636], [7.314, 9.8, 9.372], [0.909, 2.111, 17.393], [0.505, 9.265, 9.736], [5.182, 1.82, 8.078], [0.335, 10.108, 13.903], [6.47, 2.169, 12.135], [3.736, 2.888, 12.884], [1.046, 8.33, 8.522], [0.777, 9.587, 12.41], [8.455, 9.64, 22.062], [4.957, 0.575, 23.589], [7.69, 0.606, 16.303], [1.431, 0.48, 18.466], [1.365, 6.968, 19.41], [1.631, 3.03, 15.669], [6.768, 6.751, 17.92], [4.862, 9.365, 19.835], [10.409, 3.048, 19.415], [10.202, 5.508, 21.78], [1.45, 4.388, 22.066], [3.205, 0.252, 21.778], [3.203, 5.499, 21.771], [1.352, 7.552, 16.073], [10.205, 0.257, 21.77], [0.894, 1.447, 19.978], [1.424, 6.046, 17.508], [6.704, 6.975, 23.162], [1.452, 0.574, 23.59], [3.337, 4.13, 18.011], [4.803, 0.094, 17.994], [1.45, 3.016, 23.54], [6.771, 2.774, 15.169], [6.352, 1.107, 18.924], [4.949, 3.017, 23.544], [8.579, 5.546, 18.232], [3.202, 2.973, 21.584], [5.377, 5.848, 16.087], [6.87, 2.92, 19.456], [8.452, 5.827, 23.596], [3.366, 6.85, 17.744], [1.793, 3.91, 19.922], [9.925, 7.102, 17.584], [6.722, 4.214, 17.912], [10.203, 8.23, 21.583], [6.703, 8.228, 21.579], [6.67, 8.007, 19.54], [10.204, 6.978, 23.168], [4.954, 5.826, 23.585], [4.933, 6.769, 19.695], [10.205, 2.981, 21.582], [8.493, 4.197, 19.928], [3.204, 6.972, 23.159], [3.204, 8.225, 21.575], [10.205, 1.724, 23.164], [6.705, 0.256, 21.772], [6.705, 1.722, 23.168], [4.884, 5.436, 18.118], [8.335, 9.463, 19.892], [8.455, 0.574, 23.59], [1.454, 9.639, 22.061], [3.204, 1.722, 23.168], [10.183, 8.225, 19.406], [3.397, 1.626, 18.923], [8.453, 8.269, 23.536], [3.15, 8.055, 19.45], [4.953, 8.267, 23.533], [8.456, 3.016, 23.538], [4.953, 4.384, 22.065], [6.705, 5.503, 21.774], [8.454, 4.391, 22.068], [4.662, 9.156, 16.193], [4.862, 3.833, 19.865], [1.663, 4.892, 15.967], [1.456, 8.268, 23.534], [4.955, 9.638, 22.062], [6.594, 9.252, 17.869], [8.226, 0.178, 18.137], [1.456, 5.826, 23.592], [10.156, 9.894, 18.079], [6.699, 2.977, 21.587], [7.75, 7.766, 15.241], [4.889, 6.743, 12.918], [6.986, 5.37, 13.603], [5.094, 1.276, 16.465], [3.28, 8.509, 13.788], [1.469, 9.374, 19.956], [6.167, 7.826, 16.238], [2.716, 8.929, 15.593], [6.945, 4.666, 15.402], [2.912, 9.623, 17.874], [9.733, 7.179, 15.323], [10.422, 4.674, 18.191], [8.639, 5.347, 16.155]]}, "structure_after_r2SCAN": {"cell_angstrom": [10.5, 10.5, 29.0], "elements": "O O Si O Si Si Si O O O O Si O O O O O O O Si O Si O Si O Si Si O O Si O Si O O O O O Si O O Si O Si Si O O Si O O O O Si Si O O O Si O Si O O O O O O O O Si O Si Si O Hf O O Hf O Hf O O Hf O Hf O O O O O Hf Hf O O Hf O O O O Hf O O Hf O O O O O O O Hf Hf O O O O Hf O Hf O Hf Hf O O Hf Hf Hf O O Hf O O Hf O Hf O O O O Hf O Hf O O O O O O O O O Zr Zr Zr O Zr O O", "tags": "011100011011011010010101011011011011110001000101111110110001100010011101221111111222212112211211212112111122122121222221122211212222211122112121111111111111", "positions_angstrom": [[1.367, 3.552, 9.434], [10.678, 6.3, 13.723], [6.983, 4.743, 9.853], [4.393, 1.428, 12.901], [2.68, 0.043, 7.639], [1.785, 3.06, 7.938], [7.221, 2.867, 6.323], [8.916, 7.278, 19.824], [8.876, 9.055, 11.391], [1.906, 1.447, 7.871], [6.426, 10.192, 11.84], [3.694, 7.592, 12.53], [5.672, 4.278, 9.026], [1.794, 10.519, 14.859], [0.793, 4.757, 11.642], [3.459, 10.0, 8.985], [10.005, 0.819, 13.681], [0.466, 3.497, 7.013], [2.461, 7.602, 8.965], [3.62, 3.58, 19.389], [6.526, 1.433, 5.922], [0.908, 6.211, 12.297], [8.234, 2.994, 7.675], [7.764, 10.108, 10.882], [9.153, 5.465, 6.945], [5.852, 5.424, 12.637], [6.896, 1.642, 15.525], [6.089, 9.77, 7.156], [8.529, 1.034, 10.85], [5.945, 0.992, 12.716], [8.081, 5.749, 9.264], [10.479, 8.818, 11.217], [0.736, 2.228, 11.827], [5.876, 3.805, 6.536], [2.982, 3.067, 14.332], [0.211, 7.225, 11.261], [6.298, 5.438, 11.113], [1.508, 3.446, 11.058], [10.291, 7.312, 8.258], [7.688, 7.738, 7.734], [4.943, 3.433, 7.847], [10.238, 8.955, 14.822], [8.811, 6.591, 8.066], [9.366, 3.856, 6.793], [3.839, 0.305, 6.492], [3.797, 8.394, 11.126], [5.399, 0.698, 6.888], [3.042, 3.309, 11.568], [8.859, 2.967, 12.62], [4.954, 4.152, 13.084], [2.485, 6.534, 12.463], [10.231, 2.311, 13.112], [7.993, 2.458, 11.375], [5.242, 8.067, 8.946], [7.948, 3.521, 10.224], [9.095, 2.278, 18.936], [3.756, 8.474, 9.517], [8.5, 3.417, 5.404], [6.584, 8.789, 8.323], [6.65, 0.793, 14.166], [0.157, 3.184, 14.392], [1.533, 9.385, 7.343], [3.312, 3.668, 7.636], [7.314, 9.8, 9.372], [1.205, 2.399, 17.402], [0.505, 9.265, 9.736], [5.182, 1.82, 8.078], [0.485, 10.067, 13.948], [6.495, 2.274, 11.904], [3.836, 2.988, 12.958], [1.046, 8.33, 8.522], [0.822, 9.487, 12.445], [8.864, 9.955, 22.126], [5.366, 0.891, 23.653], [8.141, 0.972, 16.331], [1.843, 0.803, 18.483], [1.801, 7.292, 19.438], [1.574, 3.368, 15.642], [7.178, 7.059, 18.0], [5.286, 9.696, 19.853], [10.778, 3.33, 19.522], [10.611, 5.823, 21.844], [1.859, 4.704, 22.13], [3.614, 0.567, 21.841], [3.612, 5.814, 21.835], [1.87, 7.73, 16.223], [10.614, 0.572, 21.833], [1.309, 1.744, 20.011], [2.01, 6.198, 17.682], [7.113, 7.29, 23.226], [1.861, 0.889, 23.654], [3.584, 4.646, 18.021], [5.244, 0.37, 17.924], [1.859, 3.331, 23.604], [7.2, 3.184, 15.254], [6.746, 1.409, 18.914], [5.358, 3.333, 23.608], [9.012, 5.833, 18.346], [3.611, 3.289, 21.648], [5.768, 6.181, 16.179], [7.266, 3.202, 19.51], [8.86, 6.143, 23.66], [3.87, 7.21, 17.856], [2.198, 4.215, 19.986], [10.31, 7.377, 17.692], [7.121, 4.54, 18.036], [10.612, 8.546, 21.647], [7.112, 8.544, 21.643], [7.106, 8.347, 19.599], [10.613, 7.293, 23.232], [5.363, 6.141, 23.649], [5.395, 7.087, 19.821], [10.614, 3.296, 21.646], [8.876, 4.484, 20.019], [3.614, 7.288, 23.222], [3.613, 8.54, 21.639], [10.614, 2.039, 23.228], [7.114, 0.572, 21.836], [7.114, 2.037, 23.231], [5.362, 5.799, 18.24], [8.734, 9.793, 19.936], [8.864, 0.89, 23.654], [1.863, 9.954, 22.125], [3.613, 2.038, 23.232], [10.595, 8.519, 19.43], [3.758, 2.027, 18.836], [8.862, 8.585, 23.599], [3.579, 8.421, 19.507], [5.362, 8.582, 23.597], [8.865, 3.331, 23.601], [5.362, 4.7, 22.129], [7.114, 5.819, 21.838], [8.863, 4.706, 22.131], [5.069, 9.424, 16.155], [5.197, 4.162, 19.83], [1.426, 5.248, 16.013], [1.865, 8.583, 23.598], [5.364, 9.954, 22.125], [7.038, 9.553, 17.857], [8.648, 0.496, 18.162], [1.865, 6.142, 23.655], [10.568, 10.199, 18.132], [7.108, 3.292, 21.65], [8.128, 7.454, 15.305], [5.048, 6.798, 12.876], [7.174, 5.464, 13.544], [5.544, 1.575, 16.436], [3.514, 8.583, 13.788], [1.898, 9.697, 19.998], [6.618, 8.1, 16.266], [3.082, 9.157, 15.584], [7.401, 5.103, 15.427], [3.337, 9.963, 17.891], [10.304, 7.098, 15.467], [10.867, 5.008, 18.434], [9.16, 5.412, 16.326]]}, "run_times": ["melt and quench of 2 cells with the learned potential PET-MAD, 64 runs (156 atoms): 1,876 to 5,556 s each on 4 vCPUs (AMD EPYC, Intel Xeon).", "r²SCAN relaxation, 128 runs (156 atoms): 100 to 693 s each on 16 vCPUs (AMD EPYC, Intel Xeon).", "HSE06 single point, 4 runs (156 atoms): 367 to 879 s each on 16 vCPUs (AMD EPYC, Intel Xeon)."]}